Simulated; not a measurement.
{"material": "amorphous SiO₂/largely crystalline HfO₂ with an oxide layer of 75% Ca and 25% Nb", "family": "dipole layers between amorphous silica and largely crystalline hafnia", "design": {"dopant": "Nb", "codopant": "Ca", "share": 75}, "added_cations_1e14_per_cm2": {"Ca": 5.44, "Nb": 1.81}, "method": "Learned potentials made this structure. NEP89 quenched the two films, and PET-MAD relaxed them, and then, with every mass set to 25 u, melted the middle of the stack at 5000 K, held it at 3200 K for 4.5 ps, cooled it to 1400 K in 9 ps and then to 100 K, and relaxed it. r²SCAN at 500 eV (PAW, Γ point, dipole correction) then relaxed it for up to 12 steps, towards 0.12 eV/Å. Atoms tagged 0 stayed where the potentials put them, and those tagged 2 moved as one body. The undoped stacks' and crystalline oxides' values were calculated beforehand in the DFT code, with the same PAW files. A threshold shift is the vacuum step of a blank, which is the same stack with a layer of HfO₂, less this stack's.", "check_against_measurements": "This method missed its check: for six elements, differences between mean shifts were 0.32 V off, where 0.25 was allowed and predicting no change gives 0.44. That supports a large change's direction, and not its size. The other quantities are unchecked. No measured shift was compared for Ca. No measured shift was compared for Nb.", "limits": "There is no silicon channel, gate metal or fixed charge, and the layer was put at the interface by hand. The potentials have no explicit long-range electrostatics. PET-MAD's energies favour large dipoles more than r²SCAN's do, so it probably exaggerates differences between layers. The slab's free faces can set its gap. The melt's height is fixed by an assumed volume for each oxide, which the added thickness mostly repeats.", "note": "This is one small glass. Its step scatters from glass to glass by 0.6 to 1.2 V, depending on the layer, so only the mean of many is a prediction. A state's shares are as the DFT code divides it among the atoms, and another division would give other shares.", "zero_of_the_shifts": "The blank only adds HfO₂ to HfO₂, which should shift nothing, yet its vacuum step lies 0.26 ± 0.05 V from that of the stack with no layer, for an unknown cause. So the zero of these shifts is unsure by about that much, and those from the blank were mostly more negative than the measured ones.", "threshold_shift_of_all_cells_V": {"mean": -0.777, "standard_error": 0.077, "cells": 128, "mean_from_the_stack_with_no_layer": -0.513}, "r2SCAN": {"vacuum_step_hafnia_less_silica_eV": -1.254, "slab_gap_eV": 3.119, "highest_filled_state_shares": {"O": 0.95, "Si": 0.03, "Hf": 0.0, "Ca": 0.02, "Nb": 0.0}, "lowest_empty_state_shares": {"O": 0.31, "Si": 0.0, "Hf": 0.02, "Ca": 0.01, "Nb": 0.66}, "threshold_shift_V": 0.458, "largest_force_left_eV_per_angstrom": 0.11, "dopants": {"Ca": {"effective_coordination_number": 4.57, "oxygen_bond_angstrom": 2.336, "share_of_its_oxygens_on_Si": 0.54, "share_of_its_oxygens_on_Hf": 0.42}, "Nb": {"effective_coordination_number": 4.84, "oxygen_bond_angstrom": 1.929, "share_of_its_oxygens_on_Si": 0.11, "share_of_its_oxygens_on_Hf": 0.67}}, "Si_O_Si_bridges": 44, "oxygens_on_one_Si": 8, "O_O_bonds": 0}, "structure_from_the_learned_potentials": {"cell_angstrom": [10.5, 10.5, 29.0], "elements": "O Si O O Si O O O Si O O O Si Si O O Si O O Si Si Si O O O O O O O Si Si O O Si O Si Si O Si O O O O O O O Si O O Si O Si O Si O Si O O O Si O O O Si O O Si Si O O O O O O Hf O O Hf O Hf O Hf O O Hf O O O O O O Hf O O Hf Hf O O Hf O Hf O O O O O O Hf Hf Hf O Hf O Hf Hf O Hf O O O O Hf O O O Hf Hf O O Hf O O O Hf O O Hf O O O Hf O O O O O Ca Nb Ca O O O O Ca Ca O O O Ca Nb O O Ca", "tags": "1110100111100111100000000110110111001101000010001111101001101001000010112221222212112121221121211111221121111122211211221122122112221211122212211111111111111111111", "positions_angstrom": [[0.079, 8.182, 12.63], [9.354, 9.24, 12.363], [5.959, 6.175, 9.169], [5.727, 4.44, 7.372], [2.64, 8.11, 10.784], [9.86, 3.636, 5.973], [4.069, 10.345, 7.711], [7.499, 7.724, 10.402], [2.046, 0.698, 10.855], [7.02, 3.982, 9.836], [5.731, 7.019, 12.404], [3.89, 1.062, 5.369], [5.192, 7.603, 6.157], [5.851, 1.3, 11.045], [1.045, 4.659, 9.906], [3.3, 5.679, 9.126], [1.672, 5.913, 9.227], [2.062, 2.992, 5.721], [9.553, 6.292, 6.131], [6.739, 4.906, 8.53], [4.602, 10.347, 6.166], [10.162, 10.208, 6.599], [0.714, 2.523, 7.909], [4.682, 3.587, 5.285], [3.867, 2.398, 7.627], [7.9, 8.612, 12.803], [2.301, 1.505, 12.26], [0.279, 1.008, 5.801], [8.98, 2.329, 9.306], [8.467, 8.629, 9.486], [3.622, 2.554, 6.008], [1.459, 7.377, 9.995], [4.846, 2.393, 11.77], [7.196, 7.326, 11.954], [6.201, 0.14, 6.334], [4.479, 6.776, 9.0], [1.058, 6.94, 12.857], [0.625, 1.324, 10.352], [4.22, 1.172, 8.653], [3.104, 3.791, 13.196], [7.399, 4.626, 5.397], [4.439, 8.884, 5.459], [8.222, 4.952, 7.844], [5.248, 6.187, 5.362], [5.612, 1.378, 9.416], [1.017, 6.368, 7.838], [5.783, 4.693, 5.78], [9.318, 7.638, 8.466], [0.264, 5.568, 12.51], [9.2, 4.931, 12.704], [3.078, 1.16, 9.761], [3.744, 2.349, 12.95], [2.173, 9.625, 11.133], [8.778, 4.847, 6.297], [5.648, 10.378, 11.664], [7.301, 9.563, 6.836], [8.658, 9.953, 6.058], [9.107, 4.282, 14.131], [1.664, 6.762, 14.341], [10.303, 7.266, 7.222], [7.362, 1.882, 11.327], [10.142, 0.188, 8.153], [4.367, 7.405, 7.527], [8.14, 3.024, 10.499], [7.586, 9.566, 8.439], [0.325, 8.695, 6.568], [10.347, 1.604, 8.92], [0.586, 2.57, 6.293], [9.189, 3.77, 11.521], [6.732, 8.081, 6.434], [9.297, 9.461, 10.709], [4.08, 7.958, 10.081], [8.736, 9.414, 21.701], [5.237, 6.691, 21.9], [1.738, 8.166, 23.286], [6.935, 7.992, 19.93], [3.479, 1.77, 23.71], [10.484, 0.329, 22.18], [5.23, 4.162, 21.704], [10.484, 5.578, 22.187], [8.645, 7.736, 18.093], [5.239, 8.165, 23.29], [3.538, 5.25, 20.081], [8.647, 5.222, 18.062], [6.985, 0.327, 22.187], [3.43, 8.046, 19.549], [6.983, 1.767, 23.715], [0.02, 2.741, 19.832], [10.487, 9.461, 23.653], [1.735, 6.691, 21.898], [2.557, 7.245, 12.193], [8.714, 3.795, 19.567], [1.734, 1.442, 21.894], [9.0, 2.608, 17.8], [8.731, 2.914, 23.291], [1.669, 9.193, 19.585], [3.556, 0.046, 20.064], [1.372, 7.943, 17.892], [4.25, 8.809, 16.39], [3.29, 6.984, 16.395], [1.731, 2.913, 23.287], [6.99, 9.461, 23.663], [5.282, 5.298, 18.127], [5.386, 7.818, 17.905], [3.486, 7.021, 23.71], [1.773, 0.077, 18.132], [3.452, 2.744, 19.961], [5.269, 3.797, 19.565], [0.083, 1.374, 18.292], [3.554, 6.395, 18.379], [10.483, 1.766, 23.711], [3.485, 5.578, 22.185], [8.736, 6.692, 21.899], [3.434, 1.386, 18.47], [1.74, 3.907, 19.632], [8.734, 1.444, 21.898], [10.351, 6.542, 18.486], [10.445, 8.056, 19.896], [3.489, 9.464, 23.661], [10.488, 7.019, 23.714], [1.76, 5.392, 18.274], [8.707, 9.225, 19.518], [5.242, 9.412, 21.705], [5.235, 1.44, 21.901], [7.003, 5.286, 20.081], [8.738, 8.165, 23.288], [6.984, 5.577, 22.188], [10.419, 5.259, 20.06], [0.064, 1.342, 15.872], [3.484, 0.328, 22.184], [6.974, 4.21, 23.664], [1.741, 9.412, 21.7], [9.146, 10.37, 17.66], [5.231, 2.915, 23.289], [6.973, 10.476, 19.781], [10.407, 0.086, 19.974], [5.271, 9.231, 19.552], [8.725, 4.164, 21.706], [6.989, 7.017, 23.715], [1.731, 4.162, 21.704], [6.99, 6.554, 18.532], [10.477, 4.209, 23.661], [3.48, 4.212, 23.662], [5.002, 2.512, 17.96], [5.196, 8.499, 14.818], [1.784, 2.589, 17.963], [9.708, 4.101, 16.157], [1.235, 7.702, 15.972], [1.906, 0.615, 14.477], [9.629, 10.423, 13.476], [7.546, 0.417, 15.507], [4.783, 10.321, 17.754], [0.114, 6.236, 16.428], [1.27, 3.633, 11.696], [4.184, 6.526, 13.788], [7.011, 2.781, 19.657], [2.445, 9.322, 15.614], [4.039, 1.324, 14.157], [6.958, 1.345, 17.809], [9.317, 10.485, 15.587], [10.239, 8.797, 15.553], [8.17, 6.068, 12.306], [6.131, 10.169, 13.729]]}, "structure_after_r2SCAN": {"cell_angstrom": [10.5, 10.5, 29.0], "elements": "O Si O O Si O O O Si O O O Si Si O O Si O O Si Si Si O O O O O O O Si Si O O Si O Si Si O Si O O O O O O O Si O O Si O Si O Si O Si O O O Si O O O Si O O Si Si O O O O O O Hf O O Hf O Hf O Hf O O Hf O O O O O O Hf O O Hf Hf O O Hf O Hf O O O O O O Hf Hf Hf O Hf O Hf Hf O Hf O O O O Hf O O O Hf Hf O O Hf O O O Hf O O Hf O O O Hf O O O O O Ca Nb Ca O O O O Ca Ca O O O Ca Nb O O Ca", "tags": "1110100111100111100000000110110111001101000010001111101001101001000010112221222212112121221121211111221121111122211211221122122112221211122212211111111111111111111", "positions_angstrom": [[0.11, 8.157, 12.545], [9.374, 9.206, 12.337], [5.952, 6.164, 9.183], [5.727, 4.44, 7.372], [2.618, 8.089, 10.798], [9.86, 3.636, 5.973], [4.069, 10.345, 7.711], [7.536, 7.652, 10.371], [2.02, 0.681, 10.84], [6.985, 3.942, 9.81], [5.727, 7.176, 12.434], [3.89, 1.062, 5.369], [5.192, 7.603, 6.157], [5.787, 1.24, 11.16], [1.063, 4.635, 9.877], [3.305, 5.674, 9.118], [1.677, 5.901, 9.214], [2.062, 2.992, 5.721], [9.553, 6.292, 6.131], [6.739, 4.906, 8.53], [4.602, 10.347, 6.166], [10.162, 10.208, 6.599], [0.714, 2.523, 7.909], [4.682, 3.587, 5.285], [3.867, 2.398, 7.627], [7.983, 8.443, 12.78], [2.202, 1.513, 12.233], [0.279, 1.008, 5.801], [8.932, 2.261, 9.268], [8.468, 8.623, 9.474], [3.622, 2.554, 6.008], [1.455, 7.366, 9.982], [4.782, 2.247, 11.988], [7.21, 7.234, 11.9], [6.201, 0.14, 6.334], [4.479, 6.776, 9.0], [0.981, 6.852, 12.8], [0.591, 1.304, 10.35], [4.22, 1.172, 8.653], [3.055, 3.863, 13.092], [7.399, 4.626, 5.397], [4.439, 8.884, 5.459], [8.222, 4.952, 7.844], [5.248, 6.187, 5.362], [5.543, 1.376, 9.521], [1.017, 6.368, 7.838], [5.783, 4.693, 5.78], [9.318, 7.638, 8.466], [0.128, 5.544, 12.359], [9.129, 4.819, 12.629], [3.028, 1.124, 9.722], [3.552, 2.322, 13.05], [2.169, 9.61, 11.159], [8.778, 4.847, 6.297], [5.618, 10.279, 11.692], [7.301, 9.563, 6.836], [8.658, 9.953, 6.058], [9.101, 4.137, 14.041], [1.457, 6.551, 14.298], [10.303, 7.266, 7.222], [7.296, 1.855, 11.346], [10.142, 0.188, 8.153], [4.367, 7.405, 7.527], [8.076, 2.942, 10.458], [7.586, 9.566, 8.439], [0.325, 8.695, 6.568], [10.347, 1.604, 8.92], [0.586, 2.57, 6.293], [9.165, 3.681, 11.437], [6.732, 8.081, 6.434], [9.265, 9.457, 10.694], [4.066, 7.936, 10.101], [8.289, 8.977, 21.696], [4.789, 6.254, 21.895], [1.29, 7.728, 23.281], [6.492, 7.572, 19.938], [3.031, 1.333, 23.704], [10.036, -0.108, 22.174], [4.782, 3.725, 21.698], [10.036, 5.141, 22.182], [8.197, 7.364, 18.086], [4.791, 7.728, 23.285], [3.105, 4.838, 20.074], [8.23, 4.846, 18.031], [6.537, -0.11, 22.182], [2.95, 7.652, 19.513], [6.535, 1.33, 23.71], [-0.421, 2.344, 19.834], [10.039, 9.024, 23.648], [1.287, 6.254, 21.893], [2.508, 7.172, 12.186], [8.278, 3.403, 19.548], [1.286, 1.004, 21.889], [8.551, 2.233, 17.794], [8.283, 2.477, 23.286], [1.201, 8.808, 19.577], [3.133, -0.359, 20.059], [0.774, 7.704, 17.842], [3.772, 8.449, 16.385], [2.75, 6.698, 16.512], [1.284, 2.476, 23.282], [6.542, 9.024, 23.658], [4.874, 4.882, 18.12], [4.934, 7.41, 17.915], [3.039, 6.584, 23.704], [1.342, -0.274, 18.164], [3.009, 2.344, 19.969], [4.841, 3.382, 19.563], [-0.34, 1.012, 18.285], [3.172, 5.996, 18.39], [10.036, 1.329, 23.706], [3.037, 5.141, 22.18], [8.288, 6.254, 21.894], [2.997, 1.009, 18.476], [1.299, 3.538, 19.62], [8.286, 1.007, 21.892], [9.916, 6.166, 18.46], [9.995, 7.627, 19.922], [3.041, 9.026, 23.656], [10.04, 6.582, 23.709], [1.322, 5.075, 18.295], [8.269, 8.809, 19.53], [4.794, 8.975, 21.7], [4.787, 1.003, 21.896], [6.579, 4.868, 20.068], [8.29, 7.728, 23.282], [6.536, 5.14, 22.183], [9.972, 4.858, 20.038], [-0.305, 1.042, 15.944], [3.036, -0.11, 22.179], [6.527, 3.772, 23.659], [1.293, 8.975, 21.695], [8.723, 9.996, 17.618], [4.783, 2.478, 23.284], [6.534, 10.06, 19.765], [9.945, -0.329, 19.958], [4.826, 8.828, 19.546], [8.278, 3.727, 21.701], [6.541, 6.58, 23.71], [1.284, 3.725, 21.699], [6.561, 6.157, 18.534], [10.029, 3.772, 23.655], [3.032, 3.775, 23.656], [4.577, 2.116, 17.966], [4.74, 8.015, 14.85], [1.352, 2.247, 17.97], [9.337, 3.721, 16.123], [0.804, 7.362, 15.943], [1.514, 0.41, 14.43], [9.656, 10.351, 13.453], [7.237, -0.04, 15.307], [4.361, 9.93, 17.756], [-0.273, 5.87, 16.372], [1.164, 3.571, 11.647], [4.083, 6.14, 13.559], [6.581, 2.367, 19.654], [2.013, 9.05, 15.599], [3.551, 1.401, 14.355], [6.518, 0.95, 17.816], [8.986, 10.133, 15.622], [9.778, 8.417, 15.42], [7.976, 5.857, 12.265], [5.964, 9.363, 13.582]]}, "run_times": ["melt and quench of 2 cells with the learned potential PET-MAD, 64 runs (163 atoms): 3,437 to 7,328 s each on 4 vCPUs (AMD EPYC).", "r²SCAN relaxation, 128 runs (163 atoms): 124 to 927 s each on 16 vCPUs (AMD EPYC, Intel Xeon).", "HSE06 single point, 4 runs (163 atoms): 582 to 1,084 s each on 16 vCPUs (AMD EPYC, Intel Xeon)."]}